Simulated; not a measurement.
{"film": "amorphous In–Ga–Zn oxide (In:Ga:Zn = 2:3:1)", "defect": "an oxygen vacancy", "method": "Plane-wave PAW DFT in VASP 6.6.1, with the potentials In_d, Ga_d_GW, Zn, O and H, at 450 eV, in a periodic amorphous cell of about 72 metal atoms, made self-consistent at the one k-point (¼, ¼, ¼). Each run begins with a rough one in PBEsol, which in a charged cell gives a BRMIX warning, as it starts from neutral atoms. Every run is a single point at a structure that r²SCAN relaxed in our DFT code, in a cell that a learned potential had quenched. A defect's structure is a minimum from a search about one site. It needn't be the lowest there, nor its charge the stable one. The cell has one defect for about 100 O, and a uniform background cancels any charge. Its O are matched to the perfect film's by the least movement, which also names any vacant site, and a distance from the defect is from the nearest of that site and its H. The O K edge is the absorption of X-rays by one O's 1s electron, in the dipole approximation, as the mean of three polarisations. The cell is made self-consistent, without spin, with a whole 1s electron or half of one taken from that O and from the cell, in the meta-GGA r²SCAN or LAK. With that density held, the empty levels are found at four special k-points. A line's energy is its level, plus the cost in total energy of the whole hole in the same functional, plus one constant for each method, which puts crystalline ZnO's highest peak at 537.6 eV, the median of seven published spectra, which span 1.1 eV. Lines are Gaussians, 1 eV wide at half height, and there are no vibrations or excitations of a second electron. Everything is for 528 to 548 eV. The edge is where the cross-section first reaches 0.25 Mb, the mean energy is weighted by it, and a peak is a maximum that stands out by 3% of the highest. An initial-state shift is the depth of r²SCAN's 1s level with no hole, less the mean in the perfect cell. For that, the levels of the half of the atoms that lie furthest from the defect are aligned with the perfect cell's. The O is the hydroxyl's, or at a vacancy the one within 4 Å whose level the vacancy changes most, up or down. It's compared with the O at the same site of the perfect film. A film's spectrum would be the mean over all its O. In, Ga and Zn count as bonded to O within 2.65, 2.35 and 2.5 Å, and to H within 2.45, 2.2 and 2.25, and H to O within 1.3.", "film's_making": "The film is modelled by 8 cubic, periodic and stoichiometric cells of 174 atoms, with no surface and no hydrogen of their own. A learned potential cooled each from a melt, at 10 K/ps from 1,900 to 700 K, at no pressure. r²SCAN relaxed the cells to zero pressure, though a cube keeps a shear stress of about 1 GPa, and aged them: it put a vacancy (neutral, and +2) or a proton at each O, or a hydride beside each metal atom, relaxed, undid that and relaxed again, and kept any form that was over 0.04 eV lower with no O–O or metal–metal bond. A wider search can still find lower ones. A sputtered or ALD film isn't made so, and its structure may differ.", "known_errors": "At three sites in r²SCAN with a whole hole, a 3×3×3 mesh in place of the four k-points changed the cross-section by 1% on average, and moved the edge and peaks by at most 0.1 eV, though a faint peak can come or go. No larger cell was tried, and no second code has repeated a spectrum.", "lab_check": "Six measured peaks of crystalline β-Ga₂O₃, In₂O₃ and Mg(OH)₂ were compared with our nearest ones. On the scale that we had fixed beforehand, from the highest peaks of ZnO and MgO, r²SCAN's with a whole hole were 1.0 eV off on average, or 30% of the peaks' spacing, which misses our bar of 15%. That matched different peaks of MgO, so after seeing the spectra we set the scale here on ZnO alone. On it the miss is 0.5 eV (15%) with a whole hole in either functional, which is no fresh test. Half a hole does as well on the oxides, but gives no separate first peak in the hydroxide. The heights weren't checked, and we found no measured spectrum of a film like these or of a defect.", "series": "O K edges: oxygen vacancies in amorphous In–Ga–Zn oxide (In:Ga:Zn = 2:3:1)", "cell": {"name": "cell 5, site 98", "atoms_with_no_defect": "In24 Ga36 Zn12 O102", "side_Å": 12.95, "film's_density_g/cm³": 5.81}, "charge": "0", "metals_about_the_vacant_site_in_the_perfect_film": "In3", "atoms_within_4_Å_of_the_defect_or_described_below,_by_their_numbers_in_this_cell,_xyz_in_Å": "the vacant site: 0.00 0.00 0.00; In 11: 1.34 -1.01 -0.56; In 3: 0.79 0.12 1.86; In 0: -2.24 0.73 -0.85; O 117: 1.44 0.23 -2.30; O 162: -1.96 -1.27 -1.65; O 123: -1.41 2.54 0.07; O 154: 0.59 -2.88 0.11; O 163: -2.64 0.52 1.41; O 125: -0.31 -1.45 2.76; O 169: -1.28 1.11 -2.74; O 147: 2.91 -1.50 0.85; Zn 64: -1.64 2.17 2.03; O 111: 0.07 1.81 2.87; Ga 32: 0.40 1.63 -3.03; Zn 67: -2.23 -0.91 2.68; O 127: 1.89 2.94 0.94; Zn 70: 0.32 3.62 -0.24; In 23: -1.29 -3.24 -1.08; O 144: -2.09 -2.95 0.93; O 136: 1.19 2.95 -1.98; Zn 62: 2.77 1.77 -1.83; O 101: 2.91 -1.85 -1.83", "O": "atom 147", "is": "the most changed O within 4 Å", "neighbours_(and_how_many_O_each_metal_has)": "Ga at 1.81 Å (4 O), In at 2.14 Å (5 O), In at 2.17 Å (4 O)", "from_the_defect_Å": 3.38, "in_the_perfect_film": "Ga at 1.87 Å (4 O), In at 2.25 Å (5 O), In at 2.25 Å (5 O), In at 2.41 Å (6 O)", "moved_from_there_Å": 0.46, "initial-state_shift_in_r²SCAN_eV": -0.57, "of_which_the_change_from_the_perfect_film_eV": -0.45, "absorption_in_the_perfect_film": {"cross-section_in_Mb_at_every_0.5_eV_from_528_eV": {"r²SCAN, whole hole": "0.00 0.00 0.00 0.00 0.00 0.01 0.04 0.13 0.38 0.72 0.90 0.85 0.69 0.60 0.71 0.92 1.07 1.00 0.87 0.86 0.82 0.68 0.52 0.46 0.48 0.50 0.49 0.44 0.36 0.31 0.31 0.37 0.40 0.38 0.39 0.39 0.38 0.37 0.36 0.33 0.29", "r²SCAN, half a hole": "0.00 0.00 0.00 0.00 0.01 0.03 0.08 0.19 0.39 0.67 0.87 0.83 0.66 0.63 0.71 0.93 1.06 1.05 1.12 1.19 1.06 0.85 0.71 0.68 0.69 0.69 0.65 0.54 0.44 0.40 0.44 0.47 0.45 0.45 0.46 0.44 0.42 0.42 0.41 0.38 0.34", "LAK, whole hole": "0.00 0.00 0.00 0.00 0.00 0.01 0.04 0.15 0.41 0.72 0.86 0.81 0.67 0.59 0.71 0.93 1.02 0.94 0.83 0.81 0.78 0.65 0.49 0.43 0.46 0.50 0.49 0.44 0.36 0.32 0.32 0.36 0.39 0.38 0.38 0.38 0.37 0.36 0.35 0.32 0.29"}, "peaks_in_eV_(and_Mb)": {"r²SCAN, whole hole": "533.1 (0.90), 536.1 (1.07), 540.7 (0.50), 544.0 (0.40)", "r²SCAN, half a hole": "533.1 (0.89), 537.4 (1.19), 543.4 (0.47)", "LAK, whole hole": "533.1 (0.87), 536.0 (1.02), 540.7 (0.50), 544.0 (0.39)"}, "edge_eV": {"r²SCAN, whole hole": 531.78, "r²SCAN, half a hole": 531.68, "LAK, whole hole": 531.73}, "mean_energy_eV": {"r²SCAN, whole hole": 538.42, "r²SCAN, half a hole": 538.68, "LAK, whole hole": 538.41}}, "absorption_with_the_defect": {"cross-section_in_Mb_at_every_0.5_eV_from_528_eV": {"r²SCAN, whole hole": "0.00 0.00 0.00 0.00 0.01 0.06 0.16 0.26 0.35 0.46 0.56 0.59 0.62 0.69 0.76 0.86 0.85 0.78 0.85 0.95 0.92 0.76 0.57 0.52 0.51 0.45 0.41 0.37 0.33 0.32 0.36 0.40 0.37 0.41 0.50 0.50 0.48 0.50 0.50 0.46 0.40", "r²SCAN, half a hole": "0.00 0.00 0.00 0.02 0.06 0.14 0.22 0.29 0.37 0.48 0.56 0.59 0.64 0.65 0.69 0.80 0.81 0.83 1.04 1.19 1.11 0.91 0.76 0.75 0.68 0.60 0.55 0.46 0.41 0.43 0.46 0.41 0.43 0.52 0.55 0.53 0.54 0.57 0.57 0.52 0.47", "LAK, whole hole": "0.00 0.00 0.00 0.00 0.02 0.07 0.17 0.27 0.35 0.46 0.55 0.56 0.60 0.66 0.76 0.87 0.82 0.74 0.80 0.89 0.87 0.72 0.53 0.49 0.49 0.44 0.40 0.38 0.34 0.33 0.35 0.38 0.36 0.41 0.50 0.49 0.47 0.49 0.48 0.45 0.39"}, "peaks_in_eV_(and_Mb)": {"r²SCAN, whole hole": "535.7 (0.88), 537.6 (0.96), 545.2 (0.52)", "r²SCAN, half a hole": "537.5 (1.19), 542.9 (0.46), 546.8 (0.57)", "LAK, whole hole": "535.6 (0.88), 537.6 (0.90), 545.2 (0.50)"}, "edge_eV": {"r²SCAN, whole hole": 531.43, "r²SCAN, half a hole": 531.22, "LAK, whole hole": 531.4}, "mean_energy_eV": {"r²SCAN, whole hole": 538.94, "r²SCAN, half a hole": 539.09, "LAK, whole hole": 538.94}}, "change_from_the_perfect_film_eV": {"edge": {"r²SCAN, whole hole": -0.35, "r²SCAN, half a hole": -0.46, "LAK, whole hole": -0.32}, "mean energy": {"r²SCAN, whole hole": 0.52, "r²SCAN, half a hole": 0.41, "LAK, whole hole": 0.52}}, "run_times": ["r²SCAN ground state, with core levels and field gradients, in VASP, 2 runs (173 to 174 atoms): 768 to 771 s each on 16 vCPUs (AMD EPYC, Intel Xeon).", "r²SCAN single point with a core hole, and its absorption at that density, in VASP, 2 runs (173 to 174 atoms): 1,933 to 2,308 s each on 16 vCPUs (AMD EPYC, Intel Xeon).", "r²SCAN single point with half a core hole, and its absorption at that density, in VASP, 2 runs (173 to 174 atoms): 1,877 to 2,742 s each on 16 vCPUs (AMD EPYC, Intel Xeon).", "LAK single point with a core hole, and its absorption at that density, in VASP, 2 runs (173 to 174 atoms): 2,053 to 2,070 s each on 16 vCPUs (AMD EPYC, Intel Xeon).", "LAK ground state, with core levels and field gradients, in VASP, 2 runs (173 to 174 atoms): 932 to 1,080 s each on 16 vCPUs (AMD EPYC)."]}